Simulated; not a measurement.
{"formula": "SrSeF6", "space_group": "R-3m", "property": "Bader charges", "method": {"name": "r²SCAN, with Bader's analysis of the density", "program": "our DFT code", "known_error": "In our tests on over 100 crystals, our DFT code's and VASP's mean charges of an element differed by 0.01 e in the median, and by about 0.3 e at most, in perchlorates, where our DFT code's match a calculation with all the electrons."}, "notes": ["A Bader charge is not an oxidation state: in a salt it's usually smaller, and in an alloy it also counts how the atoms share the space.", "Our own script averages the atoms' charges, and gives any maximum of the density on a bond between two like atoms of a non-metal or metalloid to those atoms.", "The remaining notes are on the crystal's structure and ground state.", "The gap of a halide in r²SCAN is typically 25 to 35% too narrow, by our tests."], "values": {"mean_charges_e": {"Sr": 1.79, "Se": 2.35, "F": -0.69}, "mean_basin_volumes_Å3": {"Sr": 16.9, "Se": 9.5, "F": 13.6}}, "structure": {"cell": {"a": 7.254, "c": 7.093}, "sites": [["Sr", "3a", 0, 0, 0], ["Se", "3b", 0, 0, 0.5], ["F", "18h", 0.1203, 0.8797, 0.6714]], "relaxed_in": "r²SCAN", "starting_structure": "a calculated one from the Alexandria database"}, "ground_state": {"method": "r²SCAN", "program": "our DFT code", "energy_above_hull_meV_per_atom": 93, "magnetic_order": "none"}, "notes_on_the_results": {"notes": ["The remaining notes are on the crystal's structure and ground state.", "The crystal's relaxation began in space group C2/m with 8 atoms in the primitive cell, and ended within 0.03 Å of the higher symmetry of space group R-3m."]}, "run_times": {"this_property": ["Our DFT code, r²SCAN single point with Bader charges (8 atoms, 360 k-points): 12 s on 4 vCPUs (AMD EPYC)."]}}